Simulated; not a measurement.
{"title": "HBr turning OH into H₂O, on hydroxylated β-Ga₂O₃(010), with 5.8 terminal OH and 5.8 bridging OH per nm²", "sort": "an anion's removal by an acid", "process": "chemical etching, by neutral molecules or atoms in a vacuum, with no ions, light or solvent", "equation": "*Ga + *OH + HBr(g) → *Ga–Br + H₂O(g)", "notation": "A star marks an atom that is bound to the rest of the solid, a dot a dangling bond, and (g) one molecule or atom in the gas.", "surface": "hydroxylated β-Ga₂O₃(010), with 5.8 terminal OH and 5.8 bridging OH per nm².", "molecules": ["HBr, hydrogen bromide"], "series": [{"series": "A molecule parts over two of the surface's atoms (the proton's relay: none; the surface: hydroxylated β-Ga₂O₃(010), with 5.8 terminal OH and 5.8 bridging OH per nm²; the atoms to which its halves are drawn: Ga and OH)", "what_changes": "the etchant", "here": "HBr"}, {"series": "A molecule parts over two of the surface's atoms (the etchant: HBr; the proton's relay: none; the atoms to which its halves are drawn: a cation and OH)", "what_changes": "the surface and its site", "here": "hydroxylated β-Ga₂O₃(010), with 5.8 terminal OH and 5.8 bridging OH per nm²; Ga and OH"}], "method": {"slab": "The slab was cut from the bulk crystal, with 6 planes, of which the lowest 2 are held. Water was split on it, at places that were sought with the learned potential PET-MAD and ranked in r²SCAN+rVV10. Its back has the same ending, which is held too. For this record DFT relaxed all but the 64 held atoms of the slab's 168 (Ga₄₈H₃₂O₈₈), in a periodic cell of 11.59 by 12.21 Å at 104° (1.37 nm²) that is 27.5 Å high. The cell's sides and the held atoms' places were set beforehand, with our DFT code, another plane-wave PAW code.", "dft": "Plane-wave PAW DFT in VASP 6.6.1, with a cutoff of 500 eV, the Γ point alone, Gaussian smearing of 0.01 eV and a dipole correction. Each gas is one molecule in a box, at the same cutoff. The PAW datasets are VASP's Br_GW, Ga_d, H_GW and O_GW_new, whose projectors are applied in real space on slabs. Structures were converged on r²SCAN+rVV10's own forces, to 0.03 eV/Å unless a doubt says otherwise, by our optimiser, in which a learned potential only chooses the next point. Each energy is then a single point from a fresh start, with its total moment held at a whole number. Where a closed shell on a slab had orbitals that polarise easily, or a narrow gap, a start with opposed moments was tried too, and a triplet if that won, if the gap was narrow or, in r²SCAN+rVV10, if one atom had filled and empty levels close together. A molecule with a small gap was tried at other total moments. Other methods began from r²SCAN+rVV10's moments, and on a slab kept an open shell's total. The lowest state is given, and that search can miss a lower one. The values in HSE06-D3(BJ), rev-vdW-DF2 and RPBE are such single points on r²SCAN+rVV10's structures, and not those methods' own minima or saddles. RPBE has no dispersion term, so can put a state that dispersion binds, as it does a large adsorbed molecule, far too high. Short launches in RPBE start each run, seed its spins, and print the charges of r²SCAN+rVV10's orbitals, which they then hold still. Their energies and forces, of which VASP can warn, aren't used. HSE06's exact exchange is on VASP's coarser grid (PRECFOCK = Fast), which by an estimate puts about 1% of such cases off by 0.02 to 0.05 eV, or over 10% of a small value.", "search": "Paths were searched with the potential PET-MAD (PET-MAD-S 1.6, learned from r²SCAN without spin), with D3(BJ) added. From 16 choices of reacting atoms it relaxed 173 poses with the bonds half made, tried to climb from 28 of them to saddles, and drove the bonds from 16 other starts, and found 6 paths, repeats included. The choices were of these sorts: over two bonded atoms; over two atoms that aren't bonded. 5 of the lowest paths were then tried in DFT. The record gives one that runs downhill from the gas if there is one, and otherwise the lowest, preferring those without side reactions. Each saddle has a negative curvature in DFT, and was followed down on both sides. A lower path, or another reaction altogether, may exist. Any barrier between the gas and the path's start wasn't searched for in DFT. Beside those counts, a second search from 38 new starts, with another learned potential, offered DFT two further paths. The lowest product was also sought by a second search, from new starts.", "zero_point_terms": "They are harmonic, from the vibrations of 18 atoms at and around the reacting bonds, with all the others held. DFT's are from central differences of 0.03 Å, which soften the turning of an X–H, so that a free H₂'s or HF's reads up to about 200i cm⁻¹. "}, "known_errors": ["This sort of step hasn't been checked against measurements. Where 17 saddles from the same search were set against experiments, mostly for small molecules on silicon and metals, r²SCAN+rVV10's energy from the gas was off by 0.38 eV on average (70% of their mean size), and too low in 16. These checks, and any counts of repeated searches, are from calculations in our DFT code, another code. The quickest 26 of 28 steps that were searched afresh in both codes had the same sort of outcome, though in one a search found only a part of the path. Their r²SCAN+rVV10 barriers and other energies differed by a mean 0.018 eV (under 2%), and by at most 0.05 eV but for two reaction energies (0.13 and 0.28 eV), whose searches probably found different products. The other 2 weren't compared.", "In a random 44 steps with a whole barrier, a harder search from another seed moved that by a mean 0.04 eV (3%), and lowered no highest saddle by over 0.05 eV, but in two it found only a barrier 0.3 or 0.5 eV (5 or 48%) higher. Of eight with a partial or stray path, it lowered one by 1.05 eV (75% of those barriers' mean). Of 11 with no barrier, it gave a saddle in one. ", "Energies are electronic ones, extrapolated to no smearing, with no zero-point, thermal or entropy terms and no spin–orbit coupling. They hold for this slab and coverage, and the slab's size wasn't varied for this case."], "doubts": ["Some of these results are doubtful; see the notes after them."], "reacting_bonds": {"mechanism_searched": "The molecule's Br goes to Ga. Its H goes to OH, which leaves as H₂O.", "site_and_mechanism": "over two atoms that aren't bonded", "bonds_to_form": ["Ga125–Br169", "O155–H170"], "bonds_to_break": ["Br169–H170"], "bonds_free_to_break_or_stay": ["O155–Ga127"]}, "outcome": "One saddle was found on the path. The step's largest rise is from the path's end to the products apart.", "values": [{"quantity": "barrier, for a later part of the step", "definition": "The energy of the saddle less that of the path's start.", "eV": {"r²SCAN+rVV10": 0.21, "HSE06-D3(BJ)": 0.24, "rev-vdW-DF2": 0.2, "RPBE": 0.28}, "agreement": "The slab's 3 methods with dispersion span 0.04 eV, or 19% of r²SCAN+rVV10's value.", "zero_point_term_to_add_eV": {"r²SCAN+rVV10": 0.02}}, {"quantity": "saddle's energy from the gas, for a later part of the step", "definition": "The energy of the saddle less that of the reactants apart. It's negative where the saddle lies below the gas's level.", "eV": {"r²SCAN+rVV10": -0.87, "HSE06-D3(BJ)": -0.91, "rev-vdW-DF2": -0.77, "RPBE": -0.31}, "agreement": "The slab's 3 methods with dispersion agree on the sign, and span 0.14 eV, or 16% of r²SCAN+rVV10's value. RPBE, without dispersion, has the same sign as r²SCAN+rVV10.", "zero_point_term_to_add_eV": {"r²SCAN+rVV10": 0.14}}, {"quantity": "reverse barrier, for a part of the step", "definition": "The energy of the saddle less that of the path's end.", "eV": {"r²SCAN+rVV10": 0.6, "HSE06-D3(BJ)": 0.56, "rev-vdW-DF2": 0.56, "RPBE": 0.27}, "agreement": "The slab's 3 methods with dispersion span 0.04 eV, or 7% of r²SCAN+rVV10's value.", "zero_point_term_to_add_eV": {"r²SCAN+rVV10": -0.06}}, {"quantity": "largest rise", "definition": "Each method's own largest rise from one state to a later one, between the reactants and the products, among the states that it calculated. In r²SCAN+rVV10 it's from the path's end to the products apart. In r²SCAN+rVV10 its surface after the step lies 0.65 eV above the lowest product found, so a better way to the gas may need up to that much less.", "eV": {"r²SCAN+rVV10": 1.41, "HSE06-D3(BJ)": 1.25, "rev-vdW-DF2": 1.22, "RPBE": 0.58}, "agreement": "The slab's 3 methods with dispersion span 0.19 eV, or 13% of r²SCAN+rVV10's value.", "zero_point_term_to_add_eV": {"r²SCAN+rVV10": -0.16}}, {"quantity": "adsorption energy", "definition": "The energy of the adsorbed complex less that of the reactants apart. It's negative where the gas binds, before it reacts. Only places near the reacting sites were searched.", "eV": {"r²SCAN+rVV10": -0.44, "HSE06-D3(BJ)": -0.4, "rev-vdW-DF2": -0.36, "RPBE": 0.23}, "agreement": "The slab's 3 methods with dispersion agree on the sign, and span 0.08 eV, or 18% of r²SCAN+rVV10's value. RPBE, without dispersion, has the opposite sign to r²SCAN+rVV10.", "zero_point_term_to_add_eV": {"r²SCAN+rVV10": 0.05}}, {"quantity": "reaction energy", "definition": "The energy of the products apart less that of the reactants apart. It's negative where the step releases energy. The surface after was relaxed from this path's end, and may not be in its lowest form.", "eV": {"r²SCAN+rVV10": -0.07, "HSE06-D3(BJ)": -0.21, "rev-vdW-DF2": -0.11, "RPBE": -0.01}, "agreement": "The slab's 3 methods with dispersion agree on the sign, and span 0.14 eV.", "zero_point_term_to_add_eV": {"r²SCAN+rVV10": 0.04}}, {"quantity": "reaction energy to the lowest product found", "definition": "The same equation's energy, to the lowest product of a separate search over sites and conformers, which a learned potential proposed and DFT relaxed. No path to that product was calculated. This case's series take this value. Its route or site: over two bonded atoms. In it Ga125 is bonded to O105, O132, O137, O113 and Br169; Br169 is bonded to Ga125.", "eV": {"r²SCAN+rVV10": -0.72, "HSE06-D3(BJ)": -0.87, "rev-vdW-DF2": -0.67, "RPBE": -0.62}, "agreement": "The slab's 3 methods with dispersion agree on the sign, and span 0.20 eV, or 28% of r²SCAN+rVV10's value. RPBE, without dispersion, has the same sign as r²SCAN+rVV10."}, {"quantity": "reaction energy before anything leaves", "definition": "The energy of the path's end less that of the reactants apart.", "eV": {"r²SCAN+rVV10": -1.48, "HSE06-D3(BJ)": -1.47, "rev-vdW-DF2": -1.34, "RPBE": -0.58}, "agreement": "The slab's 3 methods with dispersion agree on the sign, and span 0.14 eV, or 9% of r²SCAN+rVV10's value. RPBE, without dispersion, has the same sign as r²SCAN+rVV10.", "zero_point_term_to_add_eV": {"r²SCAN+rVV10": 0.2}}, {"quantity": "desorption energy of what leaves", "definition": "The energy of the products apart less that of the path's end. It includes the surface's relaxation afterwards, and no barrier to it was searched for. In r²SCAN+rVV10 its surface after the step lies 0.65 eV above the lowest product found, so a better way to the gas may need up to that much less.", "eV": {"r²SCAN+rVV10": 1.41, "HSE06-D3(BJ)": 1.25, "rev-vdW-DF2": 1.22, "RPBE": 0.57}, "agreement": "The slab's 3 methods with dispersion agree on the sign, and span 0.19 eV, or 13% of r²SCAN+rVV10's value. RPBE, without dispersion, has the same sign as r²SCAN+rVV10.", "zero_point_term_to_add_eV": {"r²SCAN+rVV10": -0.16}}], "notes": ["No rate is given, since the barrier or the vibrations that were calculated don't support one."], "states": {"about": "All of these are r²SCAN+rVV10's, unless a key names another method. An atom's number is its place in the cell, and a bonded neighbour is any atom within about 1.3 times the sum of the covalent radii, which at a saddle can be a mere contact. Energies count from the surface before the step, with any arriving gas far away. An imaginary wavenumber is from DFT's curvature along a direction that the optimiser's model gave, so its size is roughly a lower limit. Stiff vibrations are the harmonic ones above 1300 cm⁻¹, of the atoms around the reacting bonds alone. A slab's gap and edges are those of the whole thin slab at its k-points, surface states and underside included, so they aren't the material's own. Where a molecule has no bound empty level, its LUMO is a state of its box. The dipole is the whole cell's, and is positive where its positive end is on top. Bader's charges are from VASP's smooth valence density, in basins that critic2 found, and in tests lay up to 0.23 e from those of our DFT code (about 6% of Si's, and 10% of H's). ", "in_order": [{"state": "the surface before the step", "is": "a minimum", "lengths_Å": {"O155–Ga127": 1.87}, "stiff_vibrations_per_cm": [2923, 3260, 3797, 3826], "bonded_neighbours_Å": {"Ga125": "O105 1.87, O132 1.89, O153 1.90, O137 1.93, O113 2.07", "Ga127": "O155 1.87, O129 1.88, O107 1.88, O135 1.94, O112 2.06", "O155": "H161 0.96, Ga127 1.87"}, "bader_charges_e": {"Ga125": 1.95, "Ga127": 1.96, "O155": -1.29}, "gap_eV": {"r²SCAN+rVV10": 3.4, "HSE06-D3(BJ)": 4.62}, "band_edges_from_the_vacuum_eV": {"r²SCAN+rVV10": {"highest_filled": -6.92, "lowest_empty": -3.52}, "HSE06-D3(BJ)": {"highest_filled": -7.8, "lowest_empty": -3.18}}, "dipole_e_Å": -0.06}, {"state": "the arriving gas", "is": "a molecule of HBr", "lengths_Å": {"Br169–H170": 1.42}, "stiff_vibrations_per_cm": [2650], "bonded_neighbours_Å": {"Br169": "H170 1.42", "H170": "Br169 1.42"}, "bader_charges_e": {"Br169": -0.13, "H170": 0.13}, "homo_lumo_gap_eV": {"r²SCAN+rVV10": 6.77, "HSE06-D3(BJ)": 7.31}}, {"state": "the adsorbed complex", "is": "a minimum off the path, the lowest that was found with the gas whole, which may lie at another site", "energy_eV": -0.44, "lengths_Å": {"Br169–H170": 1.45, "Br169–Ga125": 3.17, "H170–O136": 1.94}, "stiff_vibrations_per_cm": [2287, 2839, 3220, 3800, 3805], "bonded_neighbours_Å": {"Ga125": "O105 1.88, O132 1.89, O153 1.91, O137 1.94, O113 2.09", "O136": "H148 1.02, Ga110 1.88, Ga128 1.98", "Br169": "H170 1.45", "H170": "Br169 1.45"}, "bader_charges_e": {"Ga125": 1.95, "O136": -1.31, "Br169": -0.21, "H170": 0.23, "sum over the atoms from the gas": 0.02}, "gap_eV": {"r²SCAN+rVV10": 3.43, "HSE06-D3(BJ)": 4.65}, "dipole_e_Å": -0.25}, {"state": "the path's start", "is": "a minimum", "energy_eV": -1.08, "lengths_Å": {"Ga125–Br169": 4.0, "O155–H170": 1.03, "Br169–H170": 2.02, "O155–Ga127": 1.97}, "stiff_vibrations_per_cm": [1592, 2595, 2935, 2982, 3615, 3654], "bonded_neighbours_Å": {"Ga125": "O105 1.87, O132 1.88, O153 1.89, O137 1.93, O113 2.10", "Ga127": "O107 1.87, O129 1.88, O135 1.91, O155 1.97, O112 1.99", "O155": "H161 0.97, H170 1.03, Ga127 1.97", "Br169": "none", "H170": "O155 1.03"}, "bader_charges_e": {"Ga125": 1.95, "Ga127": 1.98, "O155": -1.33, "Br169": -0.7, "H170": 0.65, "sum over the atoms from the gas": -0.05}, "gap_eV": {"r²SCAN+rVV10": 2.64, "HSE06-D3(BJ)": 3.47}, "dipole_e_Å": -0.53}, {"state": "the saddle", "is": "a saddle", "energy_eV": -0.87, "lengths_Å": {"Ga125–Br169": 3.2, "O155–H170": 0.98, "Br169–H170": 2.7, "O155–Ga127": 2.05}, "angles_deg": {"H170–Br169–Ga125": 78, "Br169–H170–O155": 177, "Ga127–O155–H170": 123}, "stiff_vibrations_per_cm": [1613, 2791, 3215, 3414, 3620, 3697], "bonded_neighbours_Å": {"Ga125": "O132 1.88, O105 1.89, O153 1.91, O137 1.96, O113 2.13", "Ga127": "O129 1.86, O107 1.86, O135 1.88, O112 2.00, O155 2.05", "O155": "H161 0.97, H170 0.98, Ga127 2.05", "Br169": "none", "H170": "O155 0.98"}, "bader_charges_e": {"Ga125": 1.94, "Ga127": 1.98, "O155": -1.32, "Br169": -0.73, "H170": 0.69}, "gap_eV": {"r²SCAN+rVV10": 2.58, "HSE06-D3(BJ)": 3.42}, "dipole_e_Å": -0.48}, {"state": "the path's end", "is": "a minimum", "energy_eV": -1.48, "lengths_Å": {"Ga125–Br169": 2.49, "O155–H170": 0.99, "Br169–H170": 3.77, "O155–Ga127": 2.02}, "stiff_vibrations_per_cm": [1697, 2832, 3196, 3234, 3291, 3760], "bonded_neighbours_Å": {"Ga125": "O132 1.90, O153 1.95, O105 1.95, O137 2.07, O113 2.19, Br169 2.49", "Ga127": "O129 1.85, O107 1.86, O135 1.88, O112 2.00, O155 2.02", "O155": "H161 0.99, H170 0.99, Ga127 2.02", "Br169": "Ga125 2.49", "H170": "O155 0.99"}, "bader_charges_e": {"Ga125": 1.9, "Ga127": 1.97, "O155": -1.32, "Br169": -0.63, "H170": 0.7}, "gap_eV": {"r²SCAN+rVV10": 2.9, "HSE06-D3(BJ)": 3.81}, "dipole_e_Å": -0.36}, {"state": "the surface after the step", "is": "a minimum", "lengths_Å": {"Ga125–Br169": 2.48}, "stiff_vibrations_per_cm": [2490, 3560, 3760], "bonded_neighbours_Å": {"Ga125": "O132 1.91, O105 1.96, O153 1.96, O137 2.04, O113 2.17, Br169 2.48", "Ga127": "O129 1.82, O135 1.83, O107 1.84, O112 1.91", "Br169": "Ga125 2.48"}, "bader_charges_e": {"Ga125": 1.9, "Ga127": 1.9, "Br169": -0.63}, "gap_eV": {"r²SCAN+rVV10": 2.79, "HSE06-D3(BJ)": 3.69}, "band_edges_from_the_vacuum_eV": {"r²SCAN+rVV10": {"highest_filled": -6.76, "lowest_empty": -3.97}, "HSE06-D3(BJ)": {"highest_filled": -7.31, "lowest_empty": -3.62}}, "dipole_e_Å": -0.38}, {"state": "the leaving gas", "is": "a molecule of H₂O", "lengths_Å": {"O155–H170": 0.96}, "stiff_vibrations_per_cm": [1628, 3778, 3882], "bonded_neighbours_Å": {"O155": "H170 0.96, H161 0.96", "H170": "O155 0.96"}, "bader_charges_e": {"O155": -1.22, "H170": 0.61}, "homo_lumo_gap_eV": {"r²SCAN+rVV10": 7.19, "HSE06-D3(BJ)": 7.96}}]}, "structures": {"about": "Positions in Å of the reacting groups and the atoms that hold them, with the vacuum along +z. The minima and saddles are r²SCAN+rVV10's. The slab is periodic in its plane, so two bonded atoms may be printed a cell apart.", "the path's start": "O105 4.29 4.00 14.02; O107 4.40 7.86 14.08; O112 7.06 7.93 14.18; O113 1.63 3.88 14.17; Ga125 3.22 3.96 15.55; Ga127 5.59 7.85 15.52; O129 5.86 9.71 15.56; O132 2.78 2.13 15.66; O135 5.82 5.97 15.69; O137 2.86 5.85 15.61; O153 4.51 4.08 16.93; O155 5.04 7.99 17.40; H161 4.95 8.90 17.72; Br169 2.64 6.51 18.57; H170 4.26 7.45 17.82", "the saddle": "O105 4.28 4.01 14.04; O107 4.38 7.87 14.03; O112 7.05 7.94 14.17; O113 1.63 3.89 14.19; Ga125 3.22 3.99 15.61; Ga127 5.54 7.82 15.48; O129 5.84 9.65 15.63; O132 2.80 2.15 15.67; O135 5.86 5.98 15.67; O137 2.94 5.92 15.60; O153 4.69 4.05 16.84; O155 4.63 7.76 17.31; H161 4.39 8.61 17.73; Br169 2.13 5.26 18.35; H170 3.95 7.09 17.56", "the path's end": "O105 4.20 4.10 14.14; O107 4.37 7.87 14.02; O112 7.04 7.97 14.15; O113 1.62 3.89 14.18; Ga125 3.13 3.94 15.77; Ga127 5.54 7.89 15.47; O129 5.86 9.71 15.63; O132 2.86 2.07 15.55; O135 5.83 6.04 15.69; O137 2.78 5.98 15.72; O153 4.76 4.08 16.82; O155 4.19 7.84 16.97; H161 3.56 8.58 16.77; Br169 1.75 3.94 17.84; H170 3.65 7.02 16.78"}, "notes_on_the_results": {"doubts": ["At the path's start Br169–H170 parted already. No saddle was located for that, and one may lie higher.", "One of the potential's lowest adsorbed complexes reacted as DFT relaxed it, by this step or another, so there may be a way with no barrier."]}, "run_times": ["search for the step's paths with the learned potential PET-MAD and D3(BJ) (170 atoms): 8,629 s on 16 vCPUs (AMD EPYC).", "starts for a second search with the learned potential PET-MAD and D3(BJ) (170 atoms): 584 s on 8 vCPUs (AMD EPYC).", "searches for saddles and their ends with a learned potential, and not DFT (170 atoms): 217 s on one shared H100.", "single points on a second search's paths with the learned potential PET-MAD and D3(BJ) (170 atoms): 267 s on 4 vCPUs (AMD EPYC).", "r²SCAN+rVV10 relaxation in VASP, with the learned potential PET-MAD choosing the steps, 10 runs (167 to 170 atoms): 1,226 to 2,795 s each on 32 vCPUs (AMD EPYC, Intel Xeon).", "r²SCAN+rVV10 single point in VASP, after a rough start in RPBE, 13 runs (167 to 170 atoms): 602 to 1,193 s each on 32 vCPUs (AMD EPYC).", "r²SCAN+rVV10 relaxation of a molecule in VASP, with the learned potential PET-MAD choosing the steps, 2 runs (2 to 3 atoms): 61 to 97 s each on 8 vCPUs (AMD EPYC, Intel Xeon).", "r²SCAN+rVV10 single point of a molecule in VASP, after a rough start in RPBE, 2 runs (2 to 3 atoms): 81 to 95 s each on 8 vCPUs (AMD EPYC, Intel Xeon).", "r²SCAN+rVV10 search for saddles and their ends in VASP, with the learned potential PET-MAD choosing the steps, 3 runs (170 atoms): 10,276 to 20,694 s each on 32 vCPUs (AMD EPYC).", "search for the lowest product with the learned potential PET-MAD and D3(BJ) (170 atoms): 325 s on 16 vCPUs (Intel Xeon).", "first guesses at the step's saddles with the learned potential PET-MAD and D3(BJ) (170 atoms): 352 s on 16 vCPUs (Intel Xeon).", "relaxations with a learned potential, and not DFT (167 atoms): 30 s on one shared H100.", "checks of the proposed structures with the learned potential PET-MAD and D3(BJ) (170 atoms): 55 s on 8 vCPUs (AMD EPYC).", "relaxations with the learned potential PET-MAD and D3(BJ) (167 atoms): 69 s on 8 vCPUs (AMD EPYC).", "rev-vdW-DF2 single point in VASP, after a rough start in RPBE, 7 runs (167 to 170 atoms): 511 to 2,314 s each on 16 vCPUs (AMD EPYC, Intel Xeon).", "RPBE single point in VASP, after a rough start in RPBE, 7 runs (167 to 170 atoms): 434 to 975 s each on 16 vCPUs (AMD EPYC, Intel Xeon).", "HSE06-D3(BJ) single point in VASP, after a rough start in RPBE, 7 runs (167 to 170 atoms): 1,472 to 3,368 s each on 32 vCPUs (AMD EPYC, Intel Xeon).", "rev-vdW-DF2 single point of a molecule in VASP, after a rough start in RPBE, 2 runs (2 to 3 atoms): 32 to 36 s each on 8 vCPUs (AMD EPYC).", "RPBE single point of a molecule in VASP, after a rough start in RPBE, 2 runs (2 to 3 atoms): 13 to 15 s each on 8 vCPUs (AMD EPYC).", "HSE06-D3(BJ) single point of a molecule in VASP, after a rough start in RPBE, 2 runs (2 to 3 atoms): 23 to 24 s each on 8 vCPUs (AMD EPYC).", "r²SCAN+rVV10 force constants by finite differences in VASP, 6 runs (167 to 170 atoms): 19,077 to 35,749 s each on 32 vCPUs (AMD EPYC).", "r²SCAN+rVV10 force constants by finite differences in VASP, 2 runs (2 to 3 atoms): 238 to 386 s each on 8 vCPUs (AMD EPYC)."]}